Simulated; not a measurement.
{"formula": "Ba2TiTaS6", "space_group": "R-3m", "property": "band gap under pressure", "method": {"name": "r²SCAN, from cells of slightly less and more volume with the shape and atoms relaxed, at 0 K", "program": "dft", "known_error": "In our tests of r²SCAN on nine mostly stiff crystals without moments, the gap's dE/d ln V was on average 1.0 eV from the measured one and its dE/dP 7 meV per GPa, though a soft crystal's error per GPa can be many times that."}, "notes": ["The slopes leave out spin–orbit coupling, which can change them."], "caution": "Some of these results are doubtful; see the notes after them.", "values": {"gap_slope_with_pressure_meV_per_GPa": -35.0, "gap_slope_with_log_volume_eV": 2.09, "least_direct_gap_slope_with_log_volume_eV": 1.38, "hydrostatic_bulk_modulus_GPa": 59.8}, "structure": {"cell": {"a": 6.875, "c": 34.108}, "sites": [["Ba", "6c", 0, 0, 0.1224], ["Ba", "6c", 0, 0, 0.2941], ["Ti", "6c", 0, 0, 0.4188], ["Ta", "3a", 0, 0, 0], ["Ta", "3b", 0, 0, 0.5], ["S", "18h", 0.1661, 0.8339, 0.2092], ["S", "18h", 0.1668, 0.8332, 0.6257]], "relaxed_in": "r²SCAN", "starting_structure": "a calculated one from the Alexandria database"}, "ground_state": {"method": "r²SCAN", "program": "dft", "energy_above_hull_meV_per_atom": 30, "band_gap_eV": 0.28, "band_gap_with_spin_orbit_eV": 0.24, "magnetic_order": "none"}, "notes_on_the_results": {"notes": ["With 1% less and more volume (steps of 0.01 in ln V), and the shape and atoms relaxed, the pressure changes by +0.62 and −0.58 GPa, which is a bulk modulus of 59.8 GPa. Each 1% of volume changes a by 0.35% and c by 0.30%.", "The r²SCAN gap changes by −21 meV when squeezed and by +21 meV when stretched, so dE/d ln V is 2.09 eV and dE/dP is −35.0 meV per GPa.", "The least direct gap changes by −14 meV when squeezed and by +14 meV when stretched, so its dE/d ln V is 1.38 eV and its dE/dP is −23.0 meV per GPa.", "Its elastic constants didn't settle whether the structure is mechanically stable, and these results are for it with its symmetry kept.", "The remaining notes are on the crystal's structure and ground state.", "The crystal lies 30 meV per atom above another structure of this formula, one from our own calculations in space group P-3m1.", "In r²SCAN, a gap as narrow as this crystal's is often half the real one, or less."]}, "run_times": {"this_property": ["r²SCAN relaxation in a fixed cell, 5 runs (20 atoms, 108 k-points): from 8 s (1 step) to 24 s (6 steps) on 16 vCPUs, summing to 89 s.", "r²SCAN single point with band energies, 3 runs (20 atoms, bands at 39 k-points): from 10 s to 11 s (both of those: 49 k-points) on 16 vCPUs, summing to 32 s.", "Together these used 32 vCPU-minutes."]}}